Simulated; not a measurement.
{"series": "Mg in place of the oxide's cation at the interface, for amorphous SiO₂ between electrodes, by the electrode", "what_changes": "the electrode", "about": "These values are gathered from the members' own records, and the series may have further members that aren't given here. A pair of members is compared in the methods that have both. The methods disagree on it if two put it in opposite orders, each by more than any stated margin, and it's otherwise too close to tell if one is within that margin. Signs are counted likewise. A percentage is null where the mean size is within the margin. Agreement between methods doesn't show that they're right.", "quantities": [{"quantity": "the formation energy at the electrode's Fermi level, with atoms from their elements, in eV", "methods_and_checks": ["Plane-wave PAW DFT, with waves that fade out about a cutoff of 510 eV and end at 561, a shifted 2×2×1 k-mesh and 0.2 eV of Gaussian smearing, extrapolated to none. The meta-GGA r²SCAN relaxed all the atoms, and so did the screened hybrid HSE06 for a defect that was put over 3.5 Å into the oxide. The other values, with the meta-GGA LAK's and the GGA PBEsol's, are single points on r²SCAN's structures. Each functional's last run had a search for lower electronic states, and a free spin unless a note says otherwise. A hybrid gives the oxide the widest gap of these, and is the least suited to the metal. Against 10 measured barriers for electrons, in stacks with stoichiometric interfaces, HSE06 was 1.34 eV off on average (42% of their size), mostly too low. That failed our check, as it did no better between like cases than predicting no change. Against 8 measured barriers for electrons, in stacks with oxidised interfaces, HSE06 was 0.80 eV off on average (25% of their size), mostly too low. That failed our check, as it did no better between like cases than predicting no change. A defect's shift of the barrier had the measured sign in 9 of 9 cases in HSE06, as a median over sites, though 7 of those medians were under 0.1 eV. No formation energy or size of a shift was checked. The members also differ in their sites' own bonding. Each stack has its own density, of 6 to 11 × 10¹³ defects per cm², and no energy is corrected to a lone defect."], "members": [{"member": "Mo(110) with 1.8 more O per nm², 3.2 Å from the electrode's outer plane at interface 1, in the amorphous SiO₂, where Si175 had four O", "note": "In r²SCAN O163, O110 and O190 have moved in a chain, so in effect one O has left its site, 3.6 Å from the electrode's outer plane at interface 1, in the amorphous SiO₂, for a place 4.3 Å away and 1.4 Å from the electrode's outer plane at interface 1. O193 also moved by over 1.7 Å. So the values are of the defect together with that rearrangement. In r²SCAN the bonding also changed over 5 Å from the defect (Mo7–O154 and Mo80–O182), which is particular to this model, and the bands' shifts include that dipole. Atoms there moved by up to 1.1 Å, so in another cell the energy could differ by half an eV or more. ", "HSE06": -2.32, "LAK": -2.33, "r²SCAN": -2.25, "PBEsol": -2.18}, {"member": "Ru(0001) with 1.1 more O per nm², 2.8 Å from the electrode's outer plane at interface 1, where Si127 had four O", "note": "The barrier's shift is this form's, and not the defect's in general. In r²SCAN another form is 0.01 eV higher, and at this cell's density shifts it by +1.18 eV instead of +1.32. With a free spin HSE06 makes a false magnet of this electrode (0.32 μB on its average atom), so its values here have no spin.", "HSE06": 0.89, "LAK": 0.61, "r²SCAN": 0.74, "PBEsol": 0.7}], "agreement": {"margin": 0.05, "all methods": {"on_each_member's_sign": {"agree": 2, "disagree": 0}, "on_each_pair's_order": {"agree": 1, "disagree": 0}}, "LAK against HSE06": {"on_each_member's_sign": {"agree": 2, "disagree": 0}, "on_each_pair's_order": {"agree": 1, "disagree": 0}, "mean_difference": -0.145, "mean_absolute_difference_as_percent_of_the_mean_size": 9.0, "mean_absolute_difference_in_changes_between_members_as_percent_of_their_mean_size": 8.4}, "r²SCAN against HSE06": {"on_each_member's_sign": {"agree": 2, "disagree": 0}, "on_each_pair's_order": {"agree": 1, "disagree": 0}, "mean_difference": -0.04, "mean_absolute_difference_as_percent_of_the_mean_size": 6.9, "mean_absolute_difference_in_changes_between_members_as_percent_of_their_mean_size": 6.9}, "PBEsol against HSE06": {"on_each_member's_sign": {"agree": 2, "disagree": 0}, "on_each_pair's_order": {"agree": 1, "disagree": 0}, "mean_difference": -0.025, "mean_absolute_difference_as_percent_of_the_mean_size": 10.3, "mean_absolute_difference_in_changes_between_members_as_percent_of_their_mean_size": 10.3}}}, {"quantity": "the shift of the electron barrier at the nearer interface, scaled in proportion to 10¹⁴ defects per cm², in eV", "methods_and_checks": ["Plane-wave PAW DFT, with waves that fade out about a cutoff of 510 eV and end at 561, a shifted 2×2×1 k-mesh and 0.2 eV of Gaussian smearing, extrapolated to none. The meta-GGA r²SCAN relaxed all the atoms, and so did the screened hybrid HSE06 for a defect that was put over 3.5 Å into the oxide. The other values, with the meta-GGA LAK's and the GGA PBEsol's, are single points on r²SCAN's structures. Each functional's last run had a search for lower electronic states, and a free spin unless a note says otherwise. A hybrid gives the oxide the widest gap of these, and is the least suited to the metal. Against 10 measured barriers for electrons, in stacks with stoichiometric interfaces, HSE06 was 1.34 eV off on average (42% of their size), mostly too low. That failed our check, as it did no better between like cases than predicting no change. Against 8 measured barriers for electrons, in stacks with oxidised interfaces, HSE06 was 0.80 eV off on average (25% of their size), mostly too low. That failed our check, as it did no better between like cases than predicting no change. A defect's shift of the barrier had the measured sign in 9 of 9 cases in HSE06, as a median over sites, though 7 of those medians were under 0.1 eV. No formation energy or size of a shift was checked. The members also differ in their sites' own bonding. Each stack has its own density, of 6 to 11 × 10¹³ defects per cm², and no energy is corrected to a lone defect."], "members": [{"member": "Mo(110) with 1.8 more O per nm², 3.2 Å from the electrode's outer plane at interface 1, in the amorphous SiO₂, where Si175 had four O", "note": "In r²SCAN O163, O110 and O190 have moved in a chain, so in effect one O has left its site, 3.6 Å from the electrode's outer plane at interface 1, in the amorphous SiO₂, for a place 4.3 Å away and 1.4 Å from the electrode's outer plane at interface 1. O193 also moved by over 1.7 Å. So the values are of the defect together with that rearrangement. In r²SCAN the bonding also changed over 5 Å from the defect (Mo7–O154 and Mo80–O182), which is particular to this model, and the bands' shifts include that dipole. Atoms there moved by up to 1.1 Å, so in another cell the energy could differ by half an eV or more. ", "LAK": -0.1}, {"member": "Ru(0001) with 1.1 more O per nm², 2.8 Å from the electrode's outer plane at interface 1, where Si127 had four O", "note": "The barrier's shift is this form's, and not the defect's in general. In r²SCAN another form is 0.01 eV higher, and at this cell's density shifts it by +1.18 eV instead of +1.32. With a free spin HSE06 makes a false magnet of this electrode (0.32 μB on its average atom), so its values here have no spin.", "HSE06": 1.28, "LAK": 1.23, "r²SCAN": 1.25, "PBEsol": 1.24}]}]}